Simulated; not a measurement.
{"formula": "RbCu2(CN)3·H2O", "space_group": "P2_1/c", "property": "spin–orbit splittings at the band edges", "method": {"name": "r²SCAN with spin–orbit coupling", "program": "dft", "known_error": "In our tests on 11 semiconductors with no atom heavier than tellurium, r²SCAN's split-off energies were typically 5% under the measured ones (in Carrier and Wei, arXiv:cond-mat/0403409), while its gaps are usually too narrow, and its spin splittings have had only one test against measurement (Sakano et al., arXiv:1205.3005)."}, "notes": ["The bands, and so the gap, were made self-consistent with spin–orbit coupling, with no atom moved.", "The crystal has an inversion, which with time reversal keeps every level twofold, so no band's spins are split.", "Coordinates of k are in the reciprocal axes of the conventional cell.", "The remaining notes are on the crystal's structure and ground state.", "r²SCAN+rVV10 puts Cu's and Ag's filled d levels too high, so such a compound's gap is typically 0.6 to 1.1 eV too narrow, and can close."], "structure": {"cell": {"a": 12.065, "b": 8.374, "c": 6.96, "beta": 94.16}, "sites": [["Rb", "4e", 0.1981, 0.053, 0.1266], ["Cu", "4e", 0.056, 0.6052, 0.1028], ["Cu", "4e", 0.4043, 0.7282, 0.3293], ["C", "4e", 0.0334, 0.0912, 0.7178], ["C", "4e", 0.278, 0.7143, 0.953], ["C", "4e", 0.4662, 0.5317, 0.2715], ["O", "4e", 0.3291, 0.2175, 0.4306], ["N", "4e", 0.0196, 0.206, 0.8098], ["N", "4e", 0.1939, 0.6753, 0.0121], ["N", "4e", 0.4915, 0.5893, 0.7641], ["H", "4e", 0.3687, 0.1373, 0.5086], ["H", "4e", 0.3881, 0.2248, 0.8729]], "relaxed_in": "r²SCAN+rVV10", "starting_structure": "a measured one from the Crystallography Open Database"}, "values": {"r²SCAN_gap_without_the_coupling_eV": 2.43, "r²SCAN_gap_with_the_coupling_eV": 2.42, "valence_top_at": "near k = (0, 0.25, 0)", "conduction_bottom_at": "zone-boundary point k = (0.5, 0, 0)", "valence_spin_splitting_meV": 0, "valence_spin_splitting_coefficient_α_eV_Å": 0, "conduction_spin_splitting_meV": 0, "conduction_spin_splitting_coefficient_α_eV_Å": 0}, "ground_state": {"method": "r²SCAN+rVV10", "program": "dft", "energy_above_hull_meV_per_atom": 213, "magnetic_order": "none"}, "notes_on_the_results": {"notes": ["Without the coupling, neither edge is a threefold level that lies clear of the other bands, so no split-off energy is given.", "The remaining notes are on the crystal's structure and ground state.", "Its volume ends 7% smaller and its cell's c ends 7% shorter than in the measured structure from which it began."]}, "run_times": {"this_property": ["r²SCAN single point, 2 runs (48 atoms): 20 s (75 k-points) and 21 s (18 k-points) on 16 vCPUs.", "r²SCAN single point with band energies, 3 runs (48 atoms, 18 k-points): from 34 s (bands at 37 k-points) to 48 s (bands at 49 k-points) on 16 vCPUs (Intel Xeon), summing to 2.0 min.", "r²SCAN+SOC single point with band energies (48 atoms, 18 k-points, with a search for the band edges over many further k-points): 39 s on 16 vCPUs (AMD EPYC).", "Together these used 54 vCPU-minutes."]}}